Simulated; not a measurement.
{"formula": "Mg2FeH6", "space_group": "Fm-3m", "property": "orbital make-up of the electronic states", "method": {"name": "r²SCAN, with Löwdin's projections of the states", "program": "our DFT code", "known_error": "In our tests on 61 crystals, our DFT code and VASP agreed within 0.05 eV on a centre and 1 point on a share nine times in ten, but another choice of orbitals often changes a share by 10 to 60% of itself, and typically moves a centre by 0.1 eV, or by 0.3 for an early metal's d and 0.7 for a metal's p."}, "notes": ["Our DFT code projects the states on free atoms' orbitals, made orthogonal by Löwdin's method, and our own script averages over energy, so counts and shares are approximate.", "A shell's centre is the mean energy of the middle 80% of its filled states, over all its element's atoms, and its marks are the means around their 10% and 90% points. Its count includes its share of the bonds, so a formally empty shell has one too.", "Energies are from the valence-band top, and states are counted down to −12 eV. A shell may have gaps between its marks, so its centre is a mean and needn't be a level. Weight in a distant band can pull a mark far out, and the centre too.", "The shares of the highest filled and the lowest empty state are means over any states that are degenerate with them. Those within 0.3 eV can differ, since a flatter band nearby can outweigh that state.", "The rest of the states lies in shells that aren't named, such as most elements' outer s, or in no orbital, as between the atoms. Most metals' empty p shells aren't projected on, so their neighbours' counts and shares take in part of that weight.", "The remaining notes are on the crystal's structure and ground state.", "The gap in r²SCAN is typically 20 to 30% too narrow, by our tests."], "structure": {"cell": {"a": 6.359}, "sites": [["Mg", "8c", 0.25, 0.25, 0.25], ["Fe", "4a", 0, 0, 0], ["H", "24e", 0.243, 0, 0]], "relaxed_in": "r²SCAN", "starting_structure": "a measured one, of the deuterated compound, from the Crystallography Open Database"}, "values": {"filled_shells": {"Fe 3d": {"electrons_per_atom": 7.4, "centre_eV": -0.92, "lower_mark_eV": -3.7, "upper_mark_eV": -0.1}, "H 1s": {"electrons_per_atom": 1.4, "centre_eV": -4.05, "lower_mark_eV": -7.3, "upper_mark_eV": -2.1}}, "shares_within_0.3_eV_of_the_valence_band_top_percent": {"Fe 3d": 94, "H 1s": 2, "the rest": 4}, "shares_within_0.3_eV_of_the_conduction_band_bottom_percent": {"Fe 3d": 61, "H 1s": 28, "the rest": 11}, "shares_of_the_highest_filled_state_percent": {"Fe 3d": 98, "the rest": 2}, "shares_of_the_lowest_empty_state_percent": {"Fe 3d": 65, "H 1s": 26, "the rest": 9}}, "ground_state": {"method": "r²SCAN", "program": "our DFT code", "energy_above_hull_meV_per_atom": 0, "magnetic_order": "none"}, "run_times": {"this_property": ["Our DFT code, r²SCAN single point with density of states (9 atoms, 7×7×7 k-mesh, 15×15×15 k-mesh for the density of states): 7 s on 4 vCPUs (AMD EPYC)."]}}